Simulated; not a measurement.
{"formula": "MnNbCl6", "space_group": "C2/c", "property": "effective masses", "method": {"name": "r²SCAN+U+rVV10 without spin–orbit coupling or phonons, as the bare bands' conductivity masses, averaged over each edge's carriers at 300 K", "program": "The DFT code and BoltzTraP2 26.3.1"}, "notes": ["The layers lie in the ab plane.", "A carrier's mass is the harmonic mean over directions.", "The distance to the next band is the least at one k-point, among the states within 0.1 eV of the edge.", "A density-of-states mass is that of one band with both spins which would hold as many carriers.", "The moments are held in their order, which a real crystal may have lost at 300 K. Another order, even of nearly the same energy, can halve or double a heavy mass.", "These masses can depend strongly on the U, and with the same U two codes differed by a quarter in one of our tests. Real carriers in such a crystal may hop as small polarons, which are left out.", "Coordinates of k are in the reciprocal axes of the conventional cell.", "The remaining notes are on the crystal's structure and ground state.", "r²SCAN+U+rVV10 can choose the wrong magnetic order, or give one to a crystal that really has none."], "caution": "Some of these results are doubtful; see the notes after them.", "values": {"electron_mass_mₑ": 6.8, "electron_masses_by_direction_mₑ": {"at 24° from the normal to the bc plane": 4.2, "at 4° from [10−1]": 7.2, "along b": 15}, "electron_mass_within_layers_mₑ": 6.9, "electron_density_of_states_mass_mₑ": 6.1, "effective_density_of_conduction_states_at_300_K_per_cm3": 3.8e+20, "conduction_bottom_at": "zone-boundary point k = (0.5, 0.5, 0)", "distance_to_the_next_conduction_band_of_its_spin_eV": 0.0, "distance_to_the_conduction_bottom_of_the_other_spin_eV": 0.42, "hole_mass_mₑ": 7.2, "hole_masses_by_direction_mₑ": {"along [10−1]": 3.4, "along b": 10, "at 29° from the normal to the bc plane": 38}, "hole_mass_within_layers_mₑ": 11, "hole_density_of_states_mass_mₑ": 6.3, "effective_density_of_valence_states_at_300_K_per_cm3": 4e+20, "valence_top_at": "near k = (0, 0.53, 0)", "distance_to_the_next_valence_band_of_its_spin_eV": 0.0, "distance_to_the_valence_top_of_the_other_spin_eV": 1.32}, "structure": {"cell": {"a": 6.21, "b": 11.044, "c": 11.578, "beta": 90.46}, "sites": [["Mn", "4e", 0, 0.0093, 0.25], ["Nb", "4e", 0, 0.3305, 0.25], ["Cl", "8f", 0.1512, 0.1747, 0.1276], ["Cl", "8f", 0.1698, 0.488, 0.1296], ["Cl", "8f", 0.1871, 0.1596, 0.6291]], "relaxed_in": "r²SCAN+U+rVV10 (U = 1.7 eV on Mn)", "starting_structure": "a calculated one, made by putting other elements into a structure from the Materials Project or the Crystallography Open Database and relaxing it with the learned potential PET-OMat"}, "ground_state": {"method": "r²SCAN+U+rVV10", "program": "dft", "energy_above_hull_meV_per_atom": 41, "magnetic_order": "ferrimagnetic"}, "notes_on_the_results": {"notes": ["The gap of these bands, 0.43 eV, is well under HSE06's, 1.58, but HSE06 can overstate the gaps of such compounds, so either may be the nearer.", "The real crystal may be a metal, without these band edges.", "The remaining notes are on the crystal's structure and ground state.", "The crystal's relaxation began in space group P-31c with 16 atoms in the primitive cell, and didn't keep that symmetry.", "The crystal has moments on Nb, which has no U, and in our tests on such compounds the gap in r²SCAN+U+rVV10 was typically a third of HSE06's."], "on_the_method": {"known_error": "We have no test on magnets or on bands as narrow as its electrons' and holes', whose masses depend strongly on the functional and the U, and whose real carriers often hop as small polarons."}}, "run_times": {"this_property": ["r²SCAN+U+rVV10 single point with band energies, 6 runs (16 atoms, 108 k-points, spin-polarised): from 19 s (bands at 1 k-point) to 97 s (bands at 320 k-points) on 16 vCPUs, summing to 5.9 min.", "BoltzTraP2, band interpolation and Boltzmann transport (16 atoms, 8 bands, 511 irreducible k-points): 10 s on 4 vCPUs (AMD EPYC).", "Together these used 95 vCPU-minutes."]}}